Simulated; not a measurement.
{"formula": "ZnF2", "space_group": "P4_2/mnm", "property": "the electronic permittivity and Born charges in a chosen functional, on the same structure", "method": {"name": "the electrons' response, starting from the crystal as relaxed in r²SCAN", "program": "our DFT code", "settings": {"functional": "r2scan"}, "run_in": "r²SCAN", "as_run": ["Our DFT code calculated the response to a field by perturbation theory in r²SCAN, on the structure from r²SCAN."], "by_quantity": ["birefringence: r²SCAN, on the structure from r²SCAN, of the electrons alone, at long wavelengths; in size", "electronic permittivity: r²SCAN, on the structure from r²SCAN", "refractive index: r²SCAN, on the structure from r²SCAN, of the electrons alone, at long wavelengths"], "in_general": "Perturbation theory in the chosen functional, with no U, gives the electrons' response to a uniform field, with local fields and exchange and correlation. The structure and magnetic order stay the ground state's, so a difference between functionals is the electrons' alone. Against about 20 crystals' measurements, the mean permittivity in PBEsol was typically 10% high, in r²SCAN 4% high and in HSE06 2% off, more at narrow gaps. Our DFT code, or in a repeat VASP, gives the permittivity and the Born charges, and our own scripts impose the crystal's symmetry and the charges' sum rule, and take square roots for the indices."}, "notes": ["Our DFT code calculated the response to a field by perturbation theory in r²SCAN, on the structure from r²SCAN."], "structure": {"cell": {"a": 4.704, "c": 3.126}, "sites": [["Zn", "2a", 0, 0, 0], ["F", "4f", 0.3032, 0.3032, 0]], "relaxed_in": "r²SCAN", "starting_structure": "a measured one from the Crystallography Open Database"}, "values": {"electronic_permittivity_in_r²SCAN": 2.42, "refractive_index_in_r²SCAN": 1.555, "birefringence_in_r²SCAN": 0.032}, "notes_on_the_results": {"notes": ["Electronic permittivity ε∞, with the ions held: 2.38 in the plane of a and b and 2.48 along c, with a mean of 2.42. Well below the gap and above the vibrations, the mean gives a refractive index of 1.555, and the birefringence is 0.032, with the higher index for a field along c.", "Born charges in e, as means over directions: Zn +2.29, F −1.15 (principal values −1.52, −1.21 and −0.71)."]}, "run_times": {"this_calculation": ["Our DFT code, r²SCAN single point (6 atoms, 128 k-points): 2 s on 4 vCPUs (Intel Xeon).", "Our DFT code, r²SCAN DFPT permittivity and Born charges with their ground state (6 atoms, 128 k-points): 13 s on 4 vCPUs (AMD EPYC).", "Together these used 60 vCPU-seconds."]}}